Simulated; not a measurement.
{"step": "SiIOH* → OH* + SiI*", "face": "Mo₅Si₃(110)", "about": "Part of a network of reactions for the thermal atomic layer deposition of Mo5Si3 on itself. The slab was cut from the crystal at rev-vdW-DF2's lattice (a = 9.661, c = 4.905 Å), and is 6.8 Å thick, with its lowest 39% of atoms held and Si outermost. In rev-vdW-DF2 it had the lowest surface energy of 18 endings of 3 low-index faces that aren't polar, each in its smallest cell, at chemical potentials midway between those of the film's equilibria with its two neighbouring solids. In rev-vdW-DF2's tests of this slab with Cl, CO and an adatom, a finer k-mesh than the energies' moved an energy of adsorption by up to 0.01 eV (0.7%), a wider cell (where the site was the same) by 0.010 eV (0.5%), and more held layers by 0.11 eV (5.8%), where the percentages are of those energies' mean size.", "method": "Plane-wave PAW DFT in our DFT code. rev-vdW-DF2 made the structures and vibrations, from starts that learned potentials proposed, and r²SCAN+rVV10, optB88-vdW and RPBE are single points on those structures. optB88-vdW is close kin to rev-vdW-DF2, so their agreement shows little, and RPBE has no dispersion, so it binds large fragments too weakly. A star marks what is adsorbed. Each fragment is alone in its cell on a clean face, where a film that grows is crowded and rough. Energies are electronic, with no zero-point energy unless they say so. The slab is Mo30Si24, with its lowest 21 atoms held, in a cell of 1.01 nm² by 22.5 Å, with a dipole correction. Its k-mesh is 2×2 shifted for structures and 3×3 for energies, which are extrapolated from a Gaussian smearing of 0.2 eV. Each energy had a search for lower electronic states. rev-vdW-DF2's also tested for a magnet, and the other methods have spin only where it found one. Wavenumbers are with the slab held still, so by the reduced mass the stretch of a bond to one of its atoms is too low, by up to about half where that atom is much the lighter. Reactants and products are each at their lowest found, and apart, from runs that aren't among those timed here. Atoms count as bonded within 1.22 times the sum of their covalent radii plus 0.1 Å, and hollows of different stacking aren't told apart.", "search": "The learned potential PET-MAD began 18 scans and 40 guesses with the bonds half made, and refined the lowest, which it also tried at 24 other places. Another learned potential climbed from 32 copies of the lowest tops. DFT tried 3 of the lowest paths, and a lower one may exist. Moves between sites and conformers are taken to be faster than the step. One calculator jumped between all these structures, which is the likely cause of any warning on its trajectory's energy.", "known_errors": ["Against 15 barriers of small molecules on Ru, Rh, Ir and NiAl, derived from measurements (three are those of functionals that match molecular beams, one of them RPBE), the mean absolute error was 0.41 eV (46% of the mean size) in rev-vdW-DF2, 0.50 (55%) in r²SCAN+rVV10, 0.35 (39%) in optB88-vdW and 0.16 (18%) in RPBE. On average rev-vdW-DF2 put the 7 from the gas 0.56 eV (77%) too low, the 5 splittings on the surface 0.29 eV (31%) too low and the 3 recombinations 0.28 eV (22%) too high. In rev-vdW-DF2, 29 differences between them of over 0.2 eV (0.87 on average) were 58% off, and 86% had the right sign. So rev-vdW-DF2 missed our pass mark (0.2 eV and 25%, with differences under 50% off and 85% right in sign). RPBE met it. Trends between faces are barely tested. No measured case had a halogen, a precursor or a large ligand, or was on Mo or a silicide.", "A random 162 steps were searched again on PET-MAD alone, about three times as hard and from another seed. In rev-vdW-DF2 its top was over 0.1 eV lower (about 14% of a typical barrier) in 24, and that much higher in 11. Only 10 of the lower ones were converged saddles that lead to the products, and those were at most 0.5 eV lower.", "As a test of the program alone, VASP made r²SCAN+rVV10 single points on the same structures for 1099 steps of smaller fragments without spin. Its barriers differed from our DFT code's by a mean 0.004 eV (0.6% of their mean size), and by at most 0.03."], "outcome": "The top is a saddle that was converged on DFT's forces, with a negative curvature along its mode. DFT relaxations from its two sides gave the structures before and after it. Those could stop at 0.05 eV/Å, so either may be a shelf and no true minimum.", "top_above_the_reactants_eV": {"rev-vdW-DF2": 0.82, "r²SCAN+rVV10": 0.89, "optB88-vdW": 0.84, "RPBE": 0.89, "range": "0.07 eV, 8% of their mean size (0.07 eV without RPBE)"}, "reaction_energy_eV": {"rev-vdW-DF2": 0.12, "r²SCAN+rVV10": 0.1, "optB88-vdW": 0.14, "RPBE": 0.18, "range": "0.08 eV, 59% of their mean size (0.04 eV without RPBE)", "signs": "agree"}, "rates": {"about": "By transition-state theory, at kT/h over the highest in free energy of the top and the two sides, with no tunnelling, diffusion or count of equivalent paths. Where two fragments meet, a constant is per site, and is to be multiplied by both coverages. The adsorbate's atoms vibrate harmonically on a rigid slab, with imaginary modes and those under 50 cm⁻¹ raised to that, which understates the entropy of what is loosely bound.", "°C": [200, 300, 400], "forward": {"rev-vdW-DF2_zero_point_change_to_the_top_eV": -0.02, "rev-vdW-DF2_prefactor_over_the_top_at_300_°C_per_s": "1.4e+12", "log10_rate_constant_per_s": {"rev-vdW-DF2": [3.6, 5.1, 6.1], "r²SCAN+rVV10": [2.8, 4.4, 5.6], "optB88-vdW": [3.3, 4.9, 6.0], "RPBE": [2.8, 4.4, 5.6], "range": [0.8, 0.7, 0.5], "range_without_RPBE": [0.8, 0.7, 0.5]}}, "backward": {"rev-vdW-DF2_zero_point_change_to_the_top_eV": -0.03, "rev-vdW-DF2_prefactor_over_the_top_at_300_°C_per_s": "6.5e+12", "log10_rate_constant_per_s": {"rev-vdW-DF2": [5.6, 6.9, 7.8], "r²SCAN+rVV10": [4.6, 6.1, 7.1], "optB88-vdW": [5.6, 6.9, 7.8], "RPBE": [5.5, 6.8, 7.7], "range": [1.0, 0.8, 0.7], "range_without_RPBE": [1.0, 0.8, 0.7]}}}, "in_rev-vdW-DF2": {"apart": {"SiIOH*": "Si to 2 Mo", "OH*": "O to 2 Mo", "SiI*": "Si to 2 Mo and 1 Si"}, "along_the_path": {"before": {"eV_against_the_top_on_the_structures_mesh": -0.48, "parting_O1–Si3_Å": 1.8, "bonded": "O to 1 Si; Si to 2 Mo and 1 Si"}, "top": {"eV_against_the_top_on_the_structures_mesh": 0.0, "parting_O1–Si3_Å": 2.74, "bonded": "O to 1 Si; Si to 2 Mo and 1 Si"}, "after": {"eV_against_the_top_on_the_structures_mesh": 0.0, "parting_O1–Si3_Å": 2.97, "bonded": "O to 1 Si; Si to 2 Mo and 1 Si"}}, "at_the_top": {"bonds_to_the_slab_Å": {"O1–Si(s)": [1.72], "Si3–Mo(s)": [2.41, 2.41], "Si3–Si(s)": [2.82]}, "own_bonds_Å": {"O1–H2": 0.98, "Si3–I4": 2.45}, "bader_charge_e": -0.82, "bader_charges_e": {"O1": -1.38, "H2": 0.55, "Si3": 0.47, "I4": -0.46}, "work_function_eV": {"clean": 4.92, "with_it": 4.77}, "d_band_centre_of_the_bonded_atoms_when_clean_eV": -0.32, "largest_move_of_a_slab_atom_Å": 0.21, "wavenumbers_cm-1": "16i 27 79 120 148 160 196 262 473 550 854 3600", "structure_Å": "O1 0.00 0.00 0.98; H2 0.72 -0.45 1.47; Si3 -2.00 1.87 0.96; I4 -2.60 2.44 3.26; Si(s) 0.18 -0.15 -0.72; Si(s) -3.54 3.31 -0.91; Mo(s) -0.75 2.71 -0.93; Mo(s) -2.74 0.57 -0.93"}}, "run_times": ["a search for a fragment's poses with the learned potential PET-MAD (58 atoms): 309 s on 16 vCPUs (AMD EPYC).", "a search for a step's saddles with the learned potential PET-MAD (58 atoms): 932 s on 16 vCPUs (AMD EPYC).", "rev-vdW-DF2 search for a saddle and its ends in our DFT code, with the learned potential PET-MAD choosing the steps (58 atoms): 1,474 s on 16 vCPUs (AMD EPYC).", "rev-vdW-DF2 relaxation of a slab in our DFT code (54 atoms): 20 s on 16 vCPUs (AMD EPYC).", "rev-vdW-DF2 single point on a slab in our DFT code, with a search for lower electronic states, 3 runs (54 to 58 atoms): 14 to 227 s each on 16 vCPUs (AMD EPYC, Intel Xeon).", "r²SCAN+rVV10 single point on a slab in our DFT code, with a search for lower electronic states, 2 runs (54 to 58 atoms): 105 to 111 s each on 16 vCPUs (AMD EPYC, Intel Xeon).", "optB88-vdW single point on a slab in our DFT code, with a search for lower electronic states, 2 runs (54 to 58 atoms): 19 to 48 s each on 16 vCPUs (AMD EPYC, Intel Xeon).", "RPBE single point on a slab in our DFT code, with a search for lower electronic states, 2 runs (54 to 58 atoms): 16 to 18 s each on 16 vCPUs (AMD EPYC).", "searches for saddles and their ends with a learned potential, and not DFT (58 atoms): 15 s on one shared H100.", "rev-vdW-DF2 force constants of an adsorbate by finite differences in our DFT code (58 atoms): 278 s on 16 vCPUs (AMD EPYC)."]}